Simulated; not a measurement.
{"series": "Scattering at Ni2Al3(11-20), with roughness on the atoms' scale", "what_changes": "the roughness", "about": "These values are gathered from the members' own records, and the series may have further members that aren't given here. A pair of members is compared in the methods that have both. The methods disagree on it if two put it in opposite orders, each by more than any stated margin, and it's otherwise too close to tell if one is within that margin. Signs are counted likewise. A percentage is null where the mean size is within the margin. Agreement between methods doesn't show that they're right.", "quantities": [{"quantity": "drift_lost", "methods_and_checks": ["Plane-wave PAW DFT in the DFT code gave the probabilities with which the face reflects each Bloch state at the Fermi level of a half-infinite crystal into each other one. Boltzmann's equation then gave what that costs a current along the face, with the crystal's own band velocities and one mean free path for all states. Nothing is fitted. Structures were relaxed in r²SCAN (with rVV10 under a sheet), in cells about 1 nm wide, but for steps and ordered layers. A learned potential first relaxed any defects and roughness, and annealed or melted any cover that was laid at random, which may have ordered. All methods share those structures. Faces and their endings were chosen by their geometry, and not by their energies. drift_lost is 0 for a face that keeps every electron's velocity along it, and 1 for a diffuse one, and it passes 1 where electrons are turned back. One minus it is the specularity that gives a thick film the same resistivity under Fuchs' boundary condition on this crystal's own Fermi surface. That isn't the one that the free-electron formula would fit, nor the share that keeps its wavevector. The added resistivity times the thickness is for one such face on a film that is much thicker than the mean free path, and doesn't depend on that path. Both are means over the current's directions in the face, unless one is named. A point defect's cross-section is the rise in drift_lost over the flat bare face's, times the area for each defect. The atoms are frozen. Left out are roughness on scales beyond the cell, any conduction by surface states or by a covering layer itself, collisions while an electron lingers at the face, and a thin film's own quantised bands. This method missed its lab check. The main method differed from 14 measured rises in resistivity of thin single-crystal films, of 6 elemental metals, by a factor of 1.8 on average (all too low), with a guessed roughness or cover and the other face diffuse. In the one magnet it was over fourfold too low. It differed from 12 measured effects of covering or roughening a face by a factor of 2.0 on average, and on differences between one metal's covers did hardly better than predicting none. Nearly all of those measurements are from one laboratory. No compound has a firm check. Earlier calculations of scattering at faces missed too. For adsorbates in eight small cells, a cutoff of 570 eV, a thicker slab and a denser self-consistent mesh each moved drift_lost by at most 1.5%, four times the summed k-points by at most 3% (but one bare face's by 7%), and a deeper and finer relaxation by at most 6%. Cells 1.5 times as wide moved it by at most 3% for four rough faces and by +13% for an oxidised one, and raised four lone adsorbates' cross-sections by 0 to 23%. A smearing of 0.2 eV can itself change a face's reflections. Quantum wave packets, in tight-binding models fitted to DFT, were run on wide unrelaxed films 4 to 10 nm thick, with a lifetime of 15 fs. Their rise over the bulk's resistivity was the following multiple of this model's for the same finite film: 1.07 to 1.4 for rough Cu(111) and Cu(100), 1.4 to 1.6 for rough Rh(111), 1.6 to 2.4 for rough Mo(100), 0.8 to 0.9 for flat Cu(111), 1.2 to 1.3 for flat Rh(111), and 1.6 to 1.9 for flat Mo(100). On flat Cu(100) they gave a rise of 2 to 4%, where this model gives under 0.5%."], "members": [{"member": "flat and bare", "r²SCAN": 0.084, "PBEsol": 0.11, "LAK": 0.069}, {"member": "half of a further layer, on random sites", "note": "A whole layer of the conductor is 2.0 Å thick. Its two samples' drift_lost differs by 0.09.", "r²SCAN": 0.858, "PBEsol": 0.857, "LAK": 0.857}, {"member": "half of a further layer, as a strip between two straight steps", "note": "A whole layer of the conductor is 2.0 Å thick. Its steps are about 13.9 Å apart.", "r²SCAN": 0.362, "PBEsol": 0.396, "LAK": 0.345}], "agreement": {"margin": 0.02, "all methods": {"on_each_member's_sign": {"agree": 3, "disagree": 0}, "on_each_pair's_order": {"agree": 3, "disagree": 0}}, "PBEsol against r²SCAN": {"on_each_member's_sign": {"agree": 3, "disagree": 0}, "on_each_pair's_order": {"agree": 3, "disagree": 0}, "mean_difference": 0.0197, "mean_absolute_difference_as_percent_of_the_mean_size": 4.7, "mean_absolute_difference_in_changes_between_members_as_percent_of_their_mean_size": 4.5}, "LAK against r²SCAN": {"on_each_member's_sign": {"agree": 3, "disagree": 0}, "on_each_pair's_order": {"agree": 3, "disagree": 0}, "mean_difference": -0.011, "mean_absolute_difference_as_percent_of_the_mean_size": 2.5, "mean_absolute_difference_in_changes_between_members_as_percent_of_their_mean_size": 2.1}}}]}